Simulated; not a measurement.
{"formula": "CsPb2VBr8", "space_group": "P-1", "property": "relaxed structure and formation energy", "method": {"name": "r²SCAN+U+rVV10 (U = 1 eV on V)", "program": "dft", "known_error": "On oxides and halides with a U in our tests, it missed measured formation enthalpies by 0.03 eV per atom and volumes by 2% on average. Its competing phases and elements may have used any of our builds. Put on one zero, their energies agreed within 0.13 meV per atom in nine of ten, but about one magnetic run in fifty ended in another state."}, "notes": ["A learned potential took the relaxation's first steps, and DFT finished it. No distortion of lower symmetry was looked for, except any that an order of spins or orbitals brings, so the crystal may be unstable against one.", "The values with spin–orbit coupling rest on a further run, with no atom moved and the spins started along c. All the others leave it out. In our tests on four compounds of Pb, formation energies lay 0.12 eV per atom below measured enthalpies on average without the coupling, and 0.03 below with it.", "The hull is built from a list of measured and predicted phases of these elements, in the same method. Most of those were relaxed by a learned potential and then loosely by DFT, which in a few left the potential's cell as it was.", "The energies of the metals with a U, and of O₂, F₂ and Cl₂, each have a shift that is fitted to measured formation enthalpies.", "A label such as Br1 counts that element's sites, in the structure's order.", "The formation energy is relative to bcc Cs, fcc Pb, V's fitted energy and solid Br₂.", "Our list of phases has no other structure of this formula, so none was compared.", "Its gap is called direct or indirect in the zone of the magnetic cell, which is twice as large as the crystal's primitive cell and folds its bands.", "In our tests on five chlorides and bromides, the gap in r²SCAN with a U was up to 1.5 eV too narrow.", "r²SCAN+U+rVV10 can choose the wrong magnetic order, or give one to a crystal that really has none."], "caution": "Some of these results are doubtful; see the notes after them.", "structure": {"cell": {"a": 7.072, "b": 6.951, "c": 8.53, "alpha": 71.8, "beta": 91.42, "gamma": 92.22}, "sites": [["Cs", "1a", 0, 0, 0], ["Pb", "2i", 0.4537, 0.4789, 0.2621], ["V", "1g", 0, 0.5, 0.5], ["Br", "2i", 0.0376, 0.4334, 0.219], ["Br", "2i", 0.2541, 0.7783, 0.4187], ["Br", "2i", 0.2462, 0.2391, 0.6215], ["Br", "2i", 0.4769, 0.7835, 0.9409]], "relaxed_in": "r²SCAN+U+rVV10 (U = 1 eV on V)", "before_relaxation": {"source": "a calculated one from the Alexandria database", "space_group": "P-1", "cell": {"a": 7.338, "b": 7.514, "c": 8.494, "alpha": 73.63, "beta": 89.22, "gamma": 88.56}, "sites": [["Cs", "1a", 0, 0, 0], ["Pb", "2i", 0.4562, 0.487, 0.2622], ["V", "1g", 0, 0.5, 0.5], ["Br", "2i", 0.0572, 0.4385, 0.2211], ["Br", "2i", 0.2389, 0.7533, 0.4268], ["Br", "2i", 0.2518, 0.2629, 0.6222], ["Br", "2i", 0.465, 0.7712, 0.9489]]}}, "values": {"formation_energy_eV_per_atom": -1.223, "energy_above_hull_meV_per_atom": 26, "band_gap_eV": 1.42, "gap_is_direct": false, "least_direct_gap_eV": 1.46, "density_g_per_cm3": 5.16, "volume_Å3_per_atom": 33.17, "magnetic_order": "antiferromagnetic", "kind_of_order_is_decided_in_this_method": false, "net_moment_μB_per_formula_unit": 0.0, "formation_energy_with_spin_orbit_eV_per_atom": -1.175, "band_gap_with_spin_orbit_eV": 1.4, "dimensions_of_bonding": 3, "is_polar": false, "nearest_neighbours_Å": {"V–Br": 2.53, "Pb–Br": 2.9, "Cs–Br": 3.59}, "neighbours": {"Cs": "12 Br at 3.59 to 4.02 Å", "Pb": "7 Br at 2.90 to 3.44 Å", "V": "6 Br (4 at 2.53 and 2 at 2.60 Å) [VBr₆ octahedron]", "Br1": "1 V at 2.60 Å, 1 Pb at 2.97 Å (V–Br–Pb 88°) and 2 Cs at 3.81 and 4.01 Å", "Br2 and Br3": "1 V at 2.53 Å, 2 Pb at 3.18 to 3.44 Å and 1 Cs at 3.59 to 3.85 Å", "Br4": "2 Pb at 2.90 and 2.94 Å (99° apart) and 2 Cs at 3.85 and 4.02 Å"}, "shortest_distances_of_other_pairs_Å": {"Pb–V": 3.87}, "lowest_mixture_of_other_formulas": [{"formula": "PbBr2", "space_group": "Pnma", "share_of_atoms": 0.5, "formation_energy_eV_per_atom": -1.055, "structure_is_from": "the Materials Project"}, {"formula": "Cs3V2Br9", "space_group": "P6_3/mmc", "share_of_atoms": 0.389, "formation_energy_eV_per_atom": -1.555, "structure_is_by_analogy": true}, {"formula": "VBr3", "space_group": "P-1", "share_of_atoms": 0.111, "formation_energy_eV_per_atom": -1.048, "structure_is_by_analogy": true}], "energy_above_that_mixture_meV_per_atom": 26}, "notes_on_the_results": {"notes": ["The lowest orders that were compared lie within 1 meV per magnetic atom of each other, so in this method the crystal would order only below about 10 K, if at all, unless other pairs of spins couple more strongly.", "Through its 7 Br, Pb shares faces with 1 Pb and 1 V, and edges with 1 Pb and 1 V. Through its 6 Br, V shares faces with 2 Pb, and edges with 2 Pb. That count leaves out Cs.", "The magnetic order is undecided, since the lowest states are too close to rank with confidence.", "The gap depends on the order: in r²SCAN+U+rVV10 and on the same k-points, another state, with a net moment of 2.0 μB per formula unit, has a gap that is 0.17 eV narrower.", "Occupations of the d shells' natural orbitals, out of 1 for each spin, with U = 1 eV on V: V, majority 0.99 × 2, 0.38, 0.26, 0.15 and minority 0.26, 0.22, 0.09, 0.06 × 2.", "The electrons with a U may settle in several states, and this is the lowest that a search found in this cell."]}, "run_times": {"relaxation_and_ground_state": ["The learned potential PET-OMat, first guess at the structure, which DFT may not use (12 atoms): 9 s on 4 vCPUs (Intel Xeon).", "r²SCAN+U+rVV10 single point, 23 runs (spin-polarised): from 9 s (24 atoms, 12 k-points, light settings) to 1.9 min (24 atoms, 48 k-points) on 16 vCPUs, summing to 10 min.", "r²SCAN+U+rVV10 single point, 3 runs (12 atoms, 18 k-points, light settings): from 21 s to 62 s (spin-polarised) on 4 vCPUs (Intel Xeon), summing to 2.0 min.", "r²SCAN+U+rVV10 search for the lowest filling of the orbitals (12 atoms, 8 k-points, spin-polarised, light settings): 6.8 min on 4 vCPUs (Intel Xeon).", "r²SCAN+U+rVV10 search for the lowest filling of the orbitals (24 atoms, 6 k-points, spin-polarised, light settings): 2.6 min on 16 vCPUs (Intel Xeon).", "r²SCAN+U+rVV10 relaxation, 2 runs (12 atoms, 24 k-points, spin-polarised): 20 s (2 steps) and 2.0 min (16 steps) on 16 vCPUs (Intel Xeon).", "r²SCAN+U+rVV10 single point with band energies, 4 runs (24 atoms, spin-polarised): from 26 s (12 k-points, bands at 13 k-points) to 79 s (48 k-points, bands at 66 k-points) on 16 vCPUs (Intel Xeon), summing to 3.4 min.", "r²SCAN+U+rVV10+SOC single point with band energies (24 atoms, 12 k-points, bands at 13 k-points): 3.3 min on 16 vCPUs (AMD EPYC).", "Together these used 6.5 vCPU-hours."]}}